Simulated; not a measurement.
{"title": "the dangling bond of (*Si)₂(*SiCl)Si• taking F from SF₄, on Si(100)-(2×1), with one Cl on each dimer atom", "sort": "a dangling bond's halogenation", "process": "chemical etching, by neutral molecules or atoms in a vacuum, with no ions, light or solvent", "equation": "(*Si)₂(*SiCl)Si• + SF₄(g) → (*Si)₂(*SiCl)SiF + SF₃(g)", "notation": "A star marks an atom that is bound to the rest of the solid, a dot a dangling bond, and (g) one molecule or atom in the gas.", "surface": "Si(100)-(2×1), with one Cl on each dimer atom. On the reacting Si atom, Cl was taken off, which leaves a dangling bond.", "molecules": ["SF₄, sulfur tetrafluoride"], "series": [{"series": "A dangling bond takes a halogen from a molecule (the surface: Si(100)-(2×1), with one Cl on each dimer atom; the site: 1; the atom's end groups: none; the atom's bonds to the solid: 3)", "what_changes": "the etchant", "here": "SF₄"}, {"series": "A dangling bond takes a halogen from a molecule (the etchant: SF₄; the atom's end groups: none; the atom's bonds to the solid: 3)", "what_changes": "the surface and its site", "here": "Si(100)-(2×1), with one Cl on each dimer atom; site 1; (*Si)₂(*SiCl)Si"}], "method": {"slab": "The slab was cut from the bulk crystal, with 7 atomic layers and an H-capped back. The lowest 2 layers and their H are held. For this record DFT relaxed all but the 32 held atoms of the slab's 79 (Si₅₆H₁₆Cl₇), in a periodic cell of 10.87 by 10.87 Å at 90° (1.18 nm²) that is 27.5 Å high.", "dft": "Plane-wave PAW DFT, with a cutoff of 570 eV (around which the plane waves fade out), a 2×2 mesh of k-points shifted from Γ by 0.5 and 0.5 of a step, Gaussian smearing of 0.01 eV and a dipole correction. Each gas is one molecule in a box, at the same cutoff. Structures were converged on r²SCAN+rVV10's own forces, to 0.03 eV/Å unless a doubt says otherwise, by our optimiser, in which a learned potential only chooses the next point. Each energy is then a single point with a search for lower electronic states, magnetic ones included. The values in HSE06-D3(BJ), rev-vdW-DF2 and RPBE are such single points on r²SCAN+rVV10's structures, and not those methods' own minima or saddles. RPBE has no dispersion term, so can put a state that dispersion binds, as it does a large adsorbed molecule, far too high.", "search": "Paths were searched with the potential PET-MAD (PET-MAD-S 1.6, learned from r²SCAN without spin), with D3(BJ) added. From 2 choices of reacting atoms it relaxed 144 poses with the bonds half made, tried to climb from 21 of them to saddles, and drove the bonds from 10 other starts, and found 10 paths, repeats included. 3 of the lowest paths were then tried in DFT. The record gives one that runs downhill from the gas if there is one, and otherwise the lowest, preferring those without side reactions. Each saddle has a negative curvature in DFT, and was followed down on both sides. A lower path, or another reaction altogether, may exist. Any barrier between the gas and the path's start wasn't searched for in DFT. Beside those counts, a second search from 40 new starts, with another learned potential, offered DFT no further path. The lowest product was also sought by a second search, from new starts.", "clusters": "A value “on a cluster” is the slab's in HSE06-D3(BJ), plus the named method's less HSE06-D3(BJ)'s on H9F4SSi4, which is cut from each structure around the reacting atoms, with H on its 9 cut bonds. A gas is its own cluster. Those runs are the DFT code's, all-electron and scalar-relativistic, with the functionals in x2c-TZVPPall with added diffuse functions, and with no counterpoise correction. CCSD(T) is on restricted Hartree–Fock orbitals, with a frozen core and frozen natural orbitals, in x2c-TZVPPall, and MP2 adds the step to x2c-QZVPPall with diffuse functions, without extrapolating. Whatever the cluster leaves out, such as most of a molecule's binding by dispersion, stays the hybrid's. As a test of the cut, the change from r²SCAN+rVV10 to HSE06-D3(BJ) in the reaction energy differs by 0.08 eV between cluster and slab, or 5% of that value.", "zero_point_terms": "They are harmonic, from the vibrations of 9 atoms at and around the reacting bonds, with all the others held.", "warnings": "The optimiser's points go through the program's interface for dynamics, which can warn of a trajectory's energy whenever the search jumps to an unrelated structure. A real change of electronic state at a given structure shows against its single point, and is then listed as a doubt."}, "known_errors": ["For five abstractions of H from silanes and germane by H or Br atoms in the gas, whose measured activation energies are 0.03 to 0.22 eV, r²SCAN+rVV10 and HSE06-D3(BJ) gave no barrier, and CCSD(T) on r²SCAN+rVV10's paths was 67% too low, so all missed our mark.", "In a random 44 steps with a whole barrier, a harder search from another seed moved that by a mean 0.04 eV (3%), and lowered no highest saddle by over 0.05 eV, but in two it found only a barrier 0.3 or 0.5 eV (5 or 48%) higher. Of eight with a partial or stray path, it lowered one by 1.05 eV (75% of those barriers' mean). Of 11 with no barrier, it gave a saddle in one. ", "Energies are electronic ones, extrapolated to no smearing, with no zero-point, thermal or entropy terms and no spin–orbit coupling. They hold for this slab and coverage, and the slab's size wasn't varied for this case."], "doubts": ["Semilocal DFT spreads an unpaired electron too widely, which usually lowers a radical's barriers, and can remove them."], "reacting_bonds": {"mechanism_searched": "The reacting Si atom takes F from the molecule, whose rest leaves as a radical.", "site_and_mechanism": "directly", "bonds_to_form": ["Si49–F83"], "bonds_to_break": ["F83–S80"]}, "outcome": "One saddle was found on the path.", "values": [{"quantity": "barrier", "definition": "The energy of the saddle less that of the adsorbed complex. The path itself starts 0.19 eV above the latter, and no barrier between those two was calculated.", "eV": {"r²SCAN+rVV10": 0.28, "CCSD(T) on a cluster": null, "HSE06-D3(BJ)": 0.21, "rev-vdW-DF2": 0.14, "RPBE": -0.15, "ωB97M-V on a cluster": null}, "agreement": "The slab's 3 methods with dispersion span 0.14 eV, or 50% of r²SCAN+rVV10's value. RPBE, without dispersion, has the opposite sign to r²SCAN+rVV10.", "zero_point_term_to_add_eV": {"r²SCAN+rVV10": -0.02}}, {"quantity": "saddle's energy from the gas", "definition": "The energy of the saddle less that of the reactants apart. It's negative where the saddle lies below the gas's level.", "eV": {"r²SCAN+rVV10": -0.15, "CCSD(T) on a cluster": null, "HSE06-D3(BJ)": 0.0, "rev-vdW-DF2": -0.18, "RPBE": 0.42, "ωB97M-V on a cluster": null}, "agreement": "The slab's 3 methods with dispersion span 0.18 eV, or 120% of r²SCAN+rVV10's value. RPBE, without dispersion, has the opposite sign to r²SCAN+rVV10.", "zero_point_term_to_add_eV": {"r²SCAN+rVV10": -0.01}}, {"quantity": "reverse barrier", "definition": "The energy of the saddle less that of the path's end.", "eV": {"r²SCAN+rVV10": 1.73, "CCSD(T) on a cluster": null, "HSE06-D3(BJ)": 1.79, "rev-vdW-DF2": 1.69, "RPBE": 2.01, "ωB97M-V on a cluster": null}, "agreement": "The slab's 3 methods with dispersion span 0.10 eV, or 6% of r²SCAN+rVV10's value.", "zero_point_term_to_add_eV": {"r²SCAN+rVV10": 0.02}}, {"quantity": "largest rise", "definition": "Each method's own largest rise from one state to a later one, between the reactants and the products, among the states that it calculated. In r²SCAN+rVV10 it's from the adsorbed complex to the saddle.", "eV": {"r²SCAN+rVV10": 0.28, "CCSD(T) on a cluster": null, "HSE06-D3(BJ)": 0.21, "rev-vdW-DF2": 0.2, "RPBE": 0.57, "ωB97M-V on a cluster": null}, "agreement": "The slab's 3 methods with dispersion span 0.08 eV, or 29% of r²SCAN+rVV10's value.", "zero_point_term_to_add_eV": {"r²SCAN+rVV10": -0.02}}, {"quantity": "adsorption energy", "definition": "The energy of the adsorbed complex less that of the reactants apart. It's negative where the gas binds, before any of its bonds parts. In that state it already has a chemical bond to the surface (Si49–S80 at 2.48 Å). Only places near the reacting sites were searched.", "eV": {"r²SCAN+rVV10": -0.43, "CCSD(T) on a cluster": 0.0, "HSE06-D3(BJ)": -0.2, "rev-vdW-DF2": -0.32, "RPBE": 0.57, "ωB97M-V on a cluster": -0.07}, "agreement": "The slab's 3 methods with dispersion agree on the sign, and span 0.23 eV, or 53% of r²SCAN+rVV10's value. RPBE, without dispersion, has the opposite sign to r²SCAN+rVV10.", "zero_point_term_to_add_eV": {"r²SCAN+rVV10": 0.01}}, {"quantity": "reaction energy", "definition": "The energy of the products apart less that of the reactants apart. It's negative where the step releases energy. The surface after was relaxed from this path's end, and may not be in its lowest form.", "eV": {"r²SCAN+rVV10": -1.64, "CCSD(T) on a cluster": -1.62, "HSE06-D3(BJ)": -1.57, "rev-vdW-DF2": -1.67, "RPBE": -1.69, "ωB97M-V on a cluster": -1.65}, "agreement": "The slab's 3 methods with dispersion agree on the sign, and span 0.10 eV, or 6% of r²SCAN+rVV10's value. RPBE, without dispersion, has the same sign as r²SCAN+rVV10.", "zero_point_term_to_add_eV": {"r²SCAN+rVV10": -0.04}}, {"quantity": "reaction energy before anything leaves", "definition": "The energy of the path's end less that of the reactants apart.", "eV": {"r²SCAN+rVV10": -1.88, "CCSD(T) on a cluster": -1.84, "HSE06-D3(BJ)": -1.78, "rev-vdW-DF2": -1.87, "RPBE": -1.59, "ωB97M-V on a cluster": -1.86}, "agreement": "The slab's 3 methods with dispersion agree on the sign, and span 0.10 eV, or 5% of r²SCAN+rVV10's value. RPBE, without dispersion, has the same sign as r²SCAN+rVV10.", "zero_point_term_to_add_eV": {"r²SCAN+rVV10": -0.03}}, {"quantity": "desorption energy of what leaves", "definition": "The energy of the products apart less that of the path's end. It includes the surface's relaxation afterwards, and no barrier to it was searched for.", "eV": {"r²SCAN+rVV10": 0.24, "CCSD(T) on a cluster": 0.22, "HSE06-D3(BJ)": 0.21, "rev-vdW-DF2": 0.2, "RPBE": -0.09, "ωB97M-V on a cluster": 0.22}, "agreement": "The slab's 3 methods with dispersion agree on the sign, and span 0.04 eV, or 17% of r²SCAN+rVV10's value. RPBE, without dispersion, has the opposite sign to r²SCAN+rVV10.", "zero_point_term_to_add_eV": {"r²SCAN+rVV10": -0.01}}], "rate_constants": {"about": "log₁₀ of rates in s⁻¹ over one saddle at one site, by harmonic transition-state theory. Each takes its method's energies, and r²SCAN+rVV10's quantum vibrations of the atoms that the zero-point terms cover, with those under 50 cm⁻¹ raised to that. The spread is that of the methods with dispersion. It isn't the whole error, since tunnelling, other paths, anharmonic motion and the other atoms' entropy are left out. None is given where a barrier is too low for the theory, or from a molecule that the method binds by under 3kT. They haven't been checked against measurements, and aren't rates of growth or etching.", "tables": [{"of": "From the gas over the saddle. It's for a free site and an ideal gas at 1 Torr, and holds while adsorbed molecules mostly desorb again. None is given where they would mostly fill the site.", "rates": [{"celsius": 25, "log10_per_second": {"r²SCAN+rVV10": 3.6, "HSE06-D3(BJ)": 1.0, "rev-vdW-DF2": 4.1, "RPBE": -6.0}, "spread_in_decades": 3.1}, {"celsius": 250, "log10_per_second": {"r²SCAN+rVV10": 2.9, "HSE06-D3(BJ)": 1.5, "rev-vdW-DF2": 3.2, "RPBE": -2.5}, "spread_in_decades": 1.7}, {"celsius": 600, "log10_per_second": {"r²SCAN+rVV10": 2.8, "HSE06-D3(BJ)": 1.9, "rev-vdW-DF2": 2.9, "RPBE": -0.5}, "spread_in_decades": 1.0}]}, {"of": "From the adsorbed complex over the saddle. The molecule can desorb instead, so this doesn't rank gases by how readily they react.", "rates": [{"celsius": 25, "log10_per_second": {"r²SCAN+rVV10": 8.9, "HSE06-D3(BJ)": 10.1, "rev-vdW-DF2": 11.2, "RPBE": null}, "spread_in_decades": 2.3}, {"celsius": 250, "log10_per_second": {"r²SCAN+rVV10": 10.9, "HSE06-D3(BJ)": 11.7, "rev-vdW-DF2": null, "RPBE": null}}, {"celsius": 600, "log10_per_second": {"r²SCAN+rVV10": 12.0, "HSE06-D3(BJ)": null, "rev-vdW-DF2": null, "RPBE": null}}]}, {"of": "Backwards from the path's end over the saddle. The molecule can desorb instead, so this doesn't rank gases by how readily they react.", "rates": [{"celsius": 25, "log10_per_second": {"r²SCAN+rVV10": -17.9, "HSE06-D3(BJ)": -18.9, "rev-vdW-DF2": -17.3, "RPBE": null}, "spread_in_decades": 1.6}, {"celsius": 250, "log10_per_second": {"r²SCAN+rVV10": -5.3, "HSE06-D3(BJ)": -5.9, "rev-vdW-DF2": -4.9, "RPBE": null}, "spread_in_decades": 1.0}, {"celsius": 600, "log10_per_second": {"r²SCAN+rVV10": 1.4, "HSE06-D3(BJ)": null, "rev-vdW-DF2": null, "RPBE": null}}]}]}, "notes": ["Where two minima follow each other on the path, the saddle between them wasn't located. They can differ in conformation or in bonding.", "A separate search over sites and conformers found no product of this equation alone that lies more than 0.05 eV below this path's.", "In the potential, 7 of the 10 paths that were found reached the product with no saddle.", "CCSD(T) on a cluster gave no energy for the saddle. A closed shell or a doublet on the cluster can't stand for the slab's spin.", "rev-vdW-DF2's values are less sure, since the program warned of the saddle (changed spin).", "ωB97M-V on a cluster gave no energy for the saddle. A closed shell or a doublet on the cluster can't stand for the slab's spin."], "states": {"about": "All of these are r²SCAN+rVV10's, unless a key names another method. An atom's number is its place in the cell, and a bonded neighbour is any atom within about 1.3 times the sum of the covalent radii, which at a saddle can be a mere contact. Energies count from the surface before the step, with any arriving gas far away. An imaginary wavenumber is from DFT's curvature along a direction that the optimiser's model gave, so its size is a lower limit. Bader's charges are left out where their basins were doubtful, and on a slab with covalent bonds between like atoms, where their signs can mislead. Löwdin's are on another scale, and are too positive by the electrons that their orbitals miss, as their mean shows. Atoms' moments are Hirshfeld's. A slab's gap and edges are those of the whole thin slab at its k-points, surface states and underside included, so they aren't the material's own. Those points omit Γ, so they can overstate even the slab's gap, and serve only to compare states. Where a molecule has no bound empty level, its LUMO is a state of its box. The dipole is the whole cell's, and is positive where its positive end is on top.", "in_order": [{"state": "the surface before the step", "is": "a minimum", "bonded_neighbours_Å": {"Si49": "Si41 2.34, Si48 2.34, Si52 2.40"}, "loewdin_charges_e": {"Si49": 0.06, "mean of all atoms": 0.04}, "moments_muB": {"cell": 1.0, "Si49": 0.6}, "gap_eV": {"r²SCAN+rVV10": 1.13, "HSE06-D3(BJ)": 1.47}, "band_edges_from_the_vacuum_eV": {"r²SCAN+rVV10": {"highest_filled": -6.07, "lowest_empty": -4.94}, "HSE06-D3(BJ)": {"highest_filled": -6.31, "lowest_empty": -4.85}}, "dipole_e_Å": -0.62}, {"state": "the arriving gas", "is": "a molecule of SF₄", "lengths_Å": {"F83–S80": 1.66}, "bonded_neighbours_Å": {"S80": "F81 1.56, F82 1.56, F84 1.66, F83 1.66", "F83": "S80 1.66"}, "loewdin_charges_e": {"S80": 1.92, "F83": -0.43, "mean of all atoms": 0.08}, "homo_lumo_gap_eV": {"r²SCAN+rVV10": 5.69, "HSE06-D3(BJ)": 7.04}}, {"state": "the adsorbed complex", "is": "a minimum off the path, the lowest that was found with the gas whole, which may lie at another site", "energy_eV": -0.43, "lengths_Å": {"F83–S80": 1.64, "S80–Si49": 2.48, "F84–Si49": 2.92}, "bonded_neighbours_Å": {"Si49": "Si48 2.33, Si41 2.34, Si52 2.40, S80 2.48", "S80": "F81 1.59, F82 1.61, F83 1.64, F84 1.72, Si49 2.48", "F83": "S80 1.64", "F84": "S80 1.72"}, "loewdin_charges_e": {"Si49": 0.1, "S80": 1.82, "F83": -0.41, "F84": -0.46, "mean of all atoms": 0.05}, "moments_muB": {"cell": 1.0, "S80": 0.32, "Si49": 0.25, "F82": 0.11}, "gap_eV": {"r²SCAN+rVV10": 1.08, "HSE06-D3(BJ)": 1.57}, "dipole_e_Å": -0.75, "other_bonds_since_the_reactants": "Si49–S80 formed"}, {"state": "the path's start", "is": "a minimum", "energy_eV": -0.24, "lengths_Å": {"Si49–F83": 3.01, "F83–S80": 1.69}}, {"state": "intermediate 1", "is": "a minimum", "energy_eV": -0.29, "lengths_Å": {"Si49–F83": 3.16, "F83–S80": 1.69}}, {"state": "the saddle", "is": "a saddle", "energy_eV": -0.15, "lengths_Å": {"Si49–F83": 2.17, "F83–S80": 1.88}, "angles_deg": {"S80–F83–Si49": 143}, "imaginary_wavenumber_per_cm": 195, "bonded_neighbours_Å": {"Si49": "F83 2.17, Si41 2.32, Si48 2.32, Si52 2.37", "S80": "F82 1.55, F81 1.55, F84 1.61, F83 1.88", "F83": "S80 1.88, Si49 2.17"}, "loewdin_charges_e": {"Si49": 0.21, "S80": 1.9, "F83": -0.47, "mean of all atoms": 0.05}, "moments_muB": {"cell": 1.0, "Si49": 0.38}, "gap_eV": {"r²SCAN+rVV10": 0.38, "HSE06-D3(BJ)": 0.62}, "dipole_e_Å": -0.33}, {"state": "the path's end", "is": "a minimum", "energy_eV": -1.88, "lengths_Å": {"Si49–F83": 1.61, "F83–S80": 3.05}, "bonded_neighbours_Å": {"Si49": "F83 1.61, Si48 2.35, Si41 2.35, Si52 2.42", "S80": "F82 1.58, F81 1.67, F84 1.68", "F83": "Si49 1.61"}, "loewdin_charges_e": {"Si49": 0.7, "S80": 1.43, "F83": -0.47, "mean of all atoms": 0.04}, "moments_muB": {"cell": 1.0, "S80": 0.64, "F81": 0.13, "F84": 0.13}, "gap_eV": {"r²SCAN+rVV10": 1.17, "HSE06-D3(BJ)": 1.81}, "dipole_e_Å": -0.67}, {"state": "the surface after the step", "is": "a minimum", "lengths_Å": {"Si49–F83": 1.6}, "bonded_neighbours_Å": {"Si49": "F83 1.60, Si48 2.36, Si41 2.36, Si52 2.42", "F83": "Si49 1.60"}, "loewdin_charges_e": {"Si49": 0.71, "F83": -0.46, "mean of all atoms": 0.04}, "gap_eV": {"r²SCAN+rVV10": 1.49, "HSE06-D3(BJ)": 1.94}, "band_edges_from_the_vacuum_eV": {"r²SCAN+rVV10": {"highest_filled": -6.27, "lowest_empty": -4.78}, "HSE06-D3(BJ)": {"highest_filled": -6.61, "lowest_empty": -4.67}}, "dipole_e_Å": -0.69}, {"state": "the leaving gas", "is": "a molecule of SF₃", "bonded_neighbours_Å": {"S80": "F82 1.58, F84 1.67, F81 1.67"}, "loewdin_charges_e": {"S80": 1.43, "mean of all atoms": 0.08}, "moments_muB": {"molecule": 1.0, "S80": 0.65, "F81": 0.13, "F84": 0.13}, "homo_lumo_gap_eV": {"r²SCAN+rVV10": 2.05, "HSE06-D3(BJ)": 3.27}}]}, "structures": {"about": "Positions in Å of the reacting groups and the atoms that hold them, with the vacuum along +z. The minima and saddles are r²SCAN+rVV10's. The slab is periodic in its plane, so two bonded atoms may be printed a cell apart.", "the path's start": "Si41 4.14 6.73 13.72; Si48 1.43 4.02 13.73; Si49 3.24 4.93 14.90; Si52 4.93 3.23 14.93; S80 1.96 4.13 19.16; F81 3.01 4.83 20.08; F82 2.75 2.85 18.74; F83 2.69 4.91 17.86; F84 1.43 3.29 20.49", "the saddle": "Si41 4.14 6.73 13.73; Si48 1.43 4.02 13.71; Si49 3.24 4.92 14.86; Si52 4.91 3.24 14.92; S80 1.20 5.48 18.05; F81 1.88 6.68 18.75; F82 2.18 4.37 18.49; F83 2.41 5.80 16.66; F84 0.29 5.22 19.36", "the path's end": "Si41 4.14 6.73 13.72; Si48 1.42 4.01 13.72; Si49 3.22 4.93 14.93; Si52 4.93 3.22 14.95; S80 1.74 6.23 19.14; F81 3.12 7.15 18.95; F82 2.66 4.97 19.35; F83 2.81 5.33 16.43; F84 0.45 5.18 18.90"}, "run_times": ["r²SCAN+rVV10 relaxation, with the learned potential PET-MAD choosing the steps, 8 runs (79 to 84 atoms): 69 to 907 s each on 16 vCPUs (AMD EPYC, Intel Xeon, Intel Xeon 6975P-C).", "r²SCAN+rVV10 single point, with a search for lower electronic states, 12 runs (79 to 84 atoms): 74 to 459 s each on 16 vCPUs (AMD EPYC, AMD EPYC 9755, AMD EPYC 9R45, Intel Xeon, Intel Xeon 6975P-C).", "search for the step's paths with the learned potential PET-MAD and D3(BJ) (84 atoms): 2,285 s on 16 vCPUs (AMD EPYC).", "starts for a second search with the learned potential PET-MAD and D3(BJ) (84 atoms): 250 s on 8 vCPUs (AMD EPYC).", "searches for saddles and their ends with a learned potential, and not DFT (84 atoms): 33 s on one shared H100.", "r²SCAN+rVV10 relaxation of a molecule in the DFT code, with the learned potential PET-MAD choosing the steps, 4 runs (4 to 5 atoms): 26 to 636 s each on 8 vCPUs (AMD EPYC, Intel Xeon).", "r²SCAN+rVV10 single point of a molecule in the DFT code, with a search for lower electronic states, 3 runs (4 to 5 atoms): 24 to 94 s each on 8 vCPUs (AMD EPYC, Intel Xeon).", "r²SCAN+rVV10 search for saddles and their ends in the DFT code, with the learned potential PET-MAD choosing the steps (84 atoms): 6,359 s on 16 vCPUs (Intel Xeon 6975P-C).", "search for the lowest product with the learned potential PET-MAD and D3(BJ) (84 atoms): 103 s on 16 vCPUs (Intel Xeon).", "first guesses at the step's saddles with the learned potential PET-MAD and D3(BJ) (84 atoms): 318 s on 16 vCPUs (AMD EPYC).", "relaxations with a learned potential, and not DFT (80 atoms): 12 s on one shared H100.", "checks of the proposed structures with the learned potential PET-MAD and D3(BJ) (84 atoms): 34 s on 8 vCPUs (AMD EPYC).", "rev-vdW-DF2 single point of a molecule in the DFT code, with a search for lower electronic states, 2 runs (4 to 5 atoms): 17 to 25 s each on 8 vCPUs (AMD EPYC).", "RPBE single point of a molecule in the DFT code, with a search for lower electronic states, 2 runs (4 to 5 atoms): 8 to 44 s each on 8 vCPUs (AMD EPYC, Intel Xeon).", "HSE06-D3(BJ) single point of a molecule in the DFT code, with a search for lower electronic states, 2 runs (4 to 5 atoms): 17 to 20 s each on 8 vCPUs (AMD EPYC).", "rev-vdW-DF2 single point, with a search for lower electronic states (79 atoms): 52 s on 16 vCPUs (AMD EPYC).", "RPBE single point, with a search for lower electronic states (79 atoms): 74 s on 16 vCPUs (AMD EPYC).", "HSE06-D3(BJ) single point, with a search for lower electronic states (79 atoms): 19 s on one H200.", "rev-vdW-DF2 single points on 4 structures in the DFT code, with a search for lower electronic states (84 atoms): 391 s on 16 vCPUs (AMD EPYC).", "RPBE single points on 4 structures in the DFT code, with a search for lower electronic states (84 atoms): 422 s on 16 vCPUs (Intel Xeon).", "HSE06-D3(BJ) single points on 4 structures in the DFT code, with a search for lower electronic states (84 atoms): 2,064 s on 16 vCPUs (Intel Xeon).", "r²SCAN+rVV10 force constants by finite differences in the DFT code, 5 runs (79 to 84 atoms): 343 to 3,612 s each on 16 vCPUs (AMD EPYC, Intel Xeon).", "r²SCAN+rVV10 force constants by finite differences in the DFT code, 2 runs (4 to 5 atoms): 89 to 147 s each on 8 vCPUs (AMD EPYC).", "single points of a molecule or a capped cluster in HSE06-D3(BJ), ωB97M-V, r²SCAN+rVV10, in a triple-zeta basis, in the DFT code, 6 runs (4 to 18 atoms): 4 to 38 s each on 8 vCPUs (AMD EPYC).", "CCSD(T) of a molecule or a capped cluster in a triple-zeta basis, with MP2 in a quadruple-zeta one, in the DFT code, 4 runs (4 to 14 atoms): 11 to 157 s each on 8 vCPUs (AMD EPYC).", "CCSD(T) of a molecule or a capped cluster in a triple-zeta basis, with MP2 in a quadruple-zeta one, in the DFT code, 2 runs (18 atoms): 322 to 1,641 s each on 16 vCPUs (Intel Xeon)."]}